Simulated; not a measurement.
{"formula": "Y4Fe3B6", "space_group": "C2/m", "property": "magnetic ground state among collinear orders", "method": {"name": "r²SCAN", "program": "dft", "known_error": "On metals of V to Ni other than oxides and halides in our tests, it told rightly whether a magnet has a net moment or is an antiferromagnet in 82 of 96, made strong magnets' net moments 14% too large on average, and gave moments to 13 of 22 that have no magnetic order. Its competing phases and elements may have used one too. Put on one zero, their energies agreed within 0.13 meV per atom in nine of ten, but about one magnetic run in fifty ended in another state."}, "notes": ["The moments are spins alone, and a site's is that within a sphere whose radius is about 0.4 of its atom's shortest bond.", "A label such as Y2 counts that element's sites, in the structure's order.", "r²SCAN puts the magnetic metals Cr, Fe and Co too low in energy beside many of their compounds, so one that has been made can seem unstable, most of all where that element is among its competing phases.", "r²SCAN can give a metal moments that are too large, or that the real one lacks, and can choose the wrong order."], "caution": "Some of these results are doubtful; see the notes after them.", "values": {"magnetic_order": "antiferromagnetic", "kind_of_order_is_decided_in_this_method": true, "net_moment_μB_per_formula_unit": 0.0, "site_moments_μB": {"Y2": [0.1, -0.1], "Fe1": [3.02, -3.02], "Fe2": [1.89, -1.89]}, "list_of_orders": [{"order": "the ground state's order (spins opposed in none of the Fe–Fe pairs at 2.49 Å and 1/3 at 3.91 Å)", "energy_meV_per_magnetic_atom": -25}, {"order": "spins opposed in none of the Fe–Fe pairs at 2.49 Å and 2/3 at 3.91 Å", "energy_meV_per_magnetic_atom": -22}, {"order": "spins opposed in none of the Fe–Fe pairs at 2.49 Å and all at 3.91 Å", "energy_meV_per_magnetic_atom": -4.5}, {"order": "parallel spins", "energy_meV_per_magnetic_atom": 0}, {"order": "spins opposed in all of the Fe–Fe pairs at 2.49 Å and all at 3.91 Å", "energy_meV_per_magnetic_atom": 40}]}, "structure": {"cell": {"a": 9.312, "b": 5.346, "c": 7.526, "beta": 105.2}, "sites": [["Y", "4i", 0.2244, 0, 0.769], ["Y", "4i", 0.4444, 0, 0.2318], ["Fe", "2a", 0, 0, 0], ["Fe", "4i", 0.1279, 0, 0.3315], ["B", "4h", 0, 0.1679, 0.5], ["B", "8j", 0.1669, 0.334, 0.5013]], "relaxed_in": "r²SCAN", "starting_structure": "a calculated one from the Materials Project"}, "ground_state": {"method": "r²SCAN", "program": "dft", "energy_above_hull_meV_per_atom": 75}, "notes_on_the_results": {"notes": ["By their coarse meshes of k-points, the list's energies can be several meV off.", "The crystal's relaxation began in space group R-3m with 13 atoms in the primitive cell, and didn't keep that symmetry.", "Spins are parallel out to 2.47 Å, and opposed in all of the Fe2–Fe2 pairs at 3.91 Å and in none at 3.97 Å.", "This is the lowest state found from 15 collinear starts. The list's distances and energies, per Fe, are from rougher runs with fewer k-points, on the structure to which parallel spins first relaxed. With the two compared states relaxed and with the full k-points, this state lies 51 meV per Fe below parallel spins. The list leaves out further states, from +4.2 up.", "This order ends lower than in the list, after a relaxation that strains the crystal by up to 8.2% and shifts atoms by up to 0.31 Å.", "Parallel spins gain 15.7 meV per Fe by a distortion that changes the crystal's symmetry, to which an opposed order led, and the comparison allows for that."]}}